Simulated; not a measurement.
{"formula": "Ni4Mo4O17(O2)", "space_group": "P1", "property": "Bader charges", "method": {"name": "r²SCAN+U (U = 2.4 eV on Ni and 2.7 eV on Mo), with Bader's analysis of the density", "program": "our DFT code", "known_error": "In our tests on over 100 crystals, our DFT code's and VASP's mean charges of an element differed by 0.01 e in the median, and by about 0.3 e at most, in perchlorates, where our DFT code's match a calculation with all the electrons."}, "notes": ["Sites are numbered by element in the order of the structure's list, and are given only where an element's atoms differ by 0.05 e or more.", "A Bader charge is not an oxidation state: in a salt it's usually smaller, and in an alloy it also counts how the atoms share the space.", "Our own script averages the atoms' charges, and gives any maximum of the density on a bond between two like atoms of a non-metal or metalloid to those atoms.", "The remaining notes are on the crystal's structure and ground state.", "In our tests on oxides, the gap in r²SCAN with a U missed measured ones by 0.5 eV on average, and was about as often too wide as too narrow.", "r²SCAN+U can choose the wrong magnetic order, or give one to a crystal that really has none."], "caution": "The crystal's structure or ground state is in some doubt; see the notes after the results.", "values": {"mean_charges_e": {"Ni": 1.46, "Mo": 2.78, "O": -0.89}, "charges_of_unlike_sites_e": {"Ni1": 1.42, "Ni2": 1.56, "Ni3": 1.44, "Ni4": 1.42, "O1": -1.03, "O2": -0.98, "O3": -1.11, "O4": -1.11, "O5": -1.01, "O6": -1.01, "O7": -1.11, "O8": -0.97, "O9": -1.12, "O10": -1.03, "O11": -1.14, "O12": -1.01, "O13": -0.07, "O14": -0.99, "O15": -0.99, "O16": 0.06, "O17": -0.21, "O18": -1.13, "O19": -1.02}, "mean_basin_volumes_Å3": {"Ni": 8.5, "Mo": 11.0, "O": 15.7}}, "structure": {"cell": {"a": 6.813, "b": 6.866, "c": 9.24, "alpha": 76.84, "beta": 84.47, "gamma": 75.92}, "sites": [["Ni", "1a", 0, 0, 0], ["Ni", "1a", 0.0368, 0.1809, 0.2711], ["Ni", "1a", 0.3272, 0.4887, 0.6749], ["Ni", "1a", 0.3839, 0.667, 0.9422], ["Mo", "1a", 0.1929, 0.6354, 0.2873], ["Mo", "1a", 0.1983, 0.0296, 0.655], ["Mo", "1a", 0.4412, 0.1322, 0.0251], ["Mo", "1a", 0.9396, 0.5374, 0.9191], ["O", "1a", 0.0376, 0.4619, 0.296], ["O", "1a", 0.0313, 0.5244, 0.7381], ["O", "1a", 0.0538, 0.8998, 0.2223], ["O", "1a", 0.066, 0.7001, 0.9847], ["O", "1a", 0.1104, 0.0561, 0.4787], ["O", "1a", 0.2811, 0.6091, 0.4632], ["O", "1a", 0.3199, 0.9673, 0.9576], ["O", "1a", 0.3378, 0.1466, 0.2036], ["O", "1a", 0.3361, 0.7641, 0.7188], ["O", "1a", 0.3513, 0.2049, 0.6475], ["O", "1a", 0.3942, 0.3835, 0.9009], ["O", "1a", 0.4031, 0.5812, 0.1649], ["O", "1a", 0.6516, 0.4491, 0.6132], ["O", "1a", 0.6815, 0.6411, 0.9136], ["O", "1a", 0.7002, 0.03, 0.0348], ["O", "1a", 0.7064, 0.5857, 0.5243], ["O", "1a", 0.7717, 0.2132, 0.3097], ["O", "1a", 0.9898, 0.2836, 0.0397], ["O", "1a", 0.9869, 0.0832, 0.7767]], "relaxed_in": "r²SCAN+U (U = 2.4 eV on Ni and 2.7 eV on Mo)", "starting_structure": "a calculated one from the Alexandria database"}, "ground_state": {"method": "r²SCAN+U", "program": "our DFT code", "energy_above_hull_meV_per_atom": 79, "magnetic_order": "antiferromagnetic"}, "notes_on_the_results": {"notes": ["The basins leave out 8% of the cell, where the density is under 0.001 electrons per bohr³.", "The remaining notes are on the crystal's structure and ground state.", "The crystal holds O₂ or O₃ units that are hardly reduced. They gain from oxygen's fitted energy without having reacted, so it looks more stable than it is."]}, "run_times": {"this_property": ["Our DFT code, r²SCAN+U single point with Bader charges (54 atoms, 64 k-points, spin-polarised): 11 min on 16 vCPUs (AMD EPYC)."]}}